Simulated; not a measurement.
{"formula": "ScIr3B2", "space_group": "P6/mmm", "property": "electric field gradients and quadrupole couplings", "method": {"name": "r²SCAN", "program": "dft", "known_error": "These runs use the DFT code's usual PAW data, as the ground state did."}, "notes": ["The gradients are for atoms at rest. Vzz is the tensor's principal value of largest size. A coupling is the size of eQVzz/h, for the isotope's tabulated quadrupole moment Q (Stone, IAEA, INDC(NDS)-0833, 2021).", "Spin–orbit coupling is left out, which can move the gradients at and beside Ir. In our tests it moved some heavy elements' by next to nothing, and Bi's in Bi₂Se₃ by over half.", "The gradients are those of the magnetic state, whose order, uneven filling of the orbitals or slight distortion can give a site a gradient or an asymmetry that the structure's symmetry forbids. Where it makes a site's atoms differ, the largest is given. An NQR line leaves out the hyperfine field of that order, which would split it.", "The remaining notes are on the crystal's structure and ground state.", "r²SCAN can give a metal moments that are too large, or that the real one lacks, and can choose the wrong order."], "caution": "Some of these results are doubtful; see the notes after them.", "structure": {"cell": {"a": 5.539, "c": 2.903}, "sites": [["Sc", "1a", 0, 0, 0], ["Ir", "3g", 0.5, 0, 0.5], ["B", "2c", "1/3", "2/3", 0]], "relaxed_in": "r²SCAN", "starting_structure": "a calculated one from the Materials Project"}, "values": {"sites": {"Sc": {"Vzz_1e21_V_per_m2": -0.3, "asymmetry": 0.04, "isotope": "45Sc", "quadrupole_coupling_size_MHz": 1.59, "highest_NQR_line_MHz": 0.34}, "Ir": {"Vzz_1e21_V_per_m2": 5.88, "asymmetry": 0.96, "isotope": "191Ir", "quadrupole_coupling_size_MHz": 116, "highest_NQR_line_MHz": 66.4}, "B": {"Vzz_1e21_V_per_m2": 0.1, "asymmetry": 0.01, "isotope": "11B", "quadrupole_coupling_size_MHz": 0.097, "highest_NQR_line_MHz": 0.048}}}, "ground_state": {"method": "r²SCAN", "program": "dft", "energy_above_hull_meV_per_atom": 57, "magnetic_order": "antiferromagnetic", "kind_of_order_is_decided_in_this_method": false}, "notes_on_the_results": {"notes": ["At Ir, a coarser mesh of k-points changes the gradient by 6%.", "By Löwdin's projections in the DFT code, Ir's d orbitals hold 7.87 electrons, and dxy + dx²−y² − (dxz + dyz)/2 − dz² is +0.15, with z along the axis of Vzz. These counts move charge from anions to cations, so they compare only between sites with like neighbours, and to about 0.03 electron. A positive imbalance makes Vzz more positive, but uneven p orbitals, which aren't counted, often outweigh it.", "The gradient at Ir is less sure than the known error says.", "At Sc and B, a coarser mesh of k-points may change the gradient by up to a quarter, or by 0.04 × 10²¹ V/m² where it is small.", "Where the asymmetry is near 1, Vzz's sign and axis say little.", "The remaining notes are on the crystal's structure and ground state.", "The magnetic order is undecided, since the lowest states are too close to rank with confidence."]}, "run_times": {"this_property": ["r²SCAN single point with electric field gradients, 3 runs (12 atoms, 1,200 k-points, spin-polarised): 32 s to 1.9 min each on 16 vCPUs (Intel Xeon), summing to 3.5 min.", "r²SCAN search for the lowest filling of the orbitals with electric field gradients (12 atoms, 1,200 k-points, spin-polarised): 2.0 min on 16 vCPUs (Intel Xeon).", "r²SCAN single point with electric field gradients on a coarser k-mesh as a check, 3 runs (12 atoms, 560 k-points, spin-polarised): 63 s to 3.2 min each on 4 vCPUs (Intel Xeon), summing to 5.4 min.", "r²SCAN search for the lowest filling of the orbitals with electric field gradients on a coarser k-mesh as a check (12 atoms, 560 k-points, spin-polarised): 2.2 min on 4 vCPUs (Intel Xeon).", "r²SCAN single point (12 atoms, 850 k-points, spin-polarised): 40 s on 16 vCPUs (AMD EPYC).", "Together these used 2.1 vCPU-hours."]}}